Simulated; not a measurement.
{"formula": "Pd5InBi2", "space_group": "I4/mmm", "property": "plasma frequency and Fermi velocity", "method": {"name": "r²SCAN", "program": "The DFT code and BoltzTraP2 26.3.1", "known_error": "In our tests on 28 metals, its plasma frequencies missed the measured ones by 13% in the median and were mostly too high, most of all in the magnets Fe and FeSn, at 1.7 and 2.6 times the measured."}, "notes": ["BoltzTraP2 interpolated the bands from 338 irreducible k-points. The sums over the Fermi surface are at 300 K, without spin–orbit coupling. The plasma frequency is Drude's, unscreened. All electrons are taken to have one mean free path λ, which isn't calculated. Correlations that make electrons heavier are left out."], "values": {"plasma_frequency_eV": 4.85, "rms_fermi_velocity_1e5_m_per_s": 7.22, "resistivity_times_mean_free_path_1e-16_ohm_m2": 15.9, "lowest_plasma_frequency_eV": 4.75, "highest_plasma_frequency_eV": 5.03, "resistivity_times_mean_free_path_along_best_axis_1e-16_ohm_m2": 14.2, "resistivity_times_mean_free_path_along_worst_axis_1e-16_ohm_m2": 16.9}, "structure": {"cell": {"a": 4.733, "c": 13.317}, "sites": [["Pd", "2a", 0, 0, 0], ["Pd", "8g", 0, 0.5, 0.1115], ["In", "2b", 0, 0, 0.5], ["Bi", "4e", 0, 0, 0.2304]], "relaxed_in": "r²SCAN", "starting_structure": "a calculated one from the Alexandria database"}, "ground_state": {"method": "r²SCAN", "program": "dft", "energy_above_hull_meV_per_atom": 108, "magnetic_order": "none"}, "notes_on_the_results": {"notes": ["The plasma frequency is 4.75 eV in the ab plane and 5.03 along c, with a root mean square of 4.85. On their own k-mesh, these sums have 0.32 states per eV and atom at the Fermi level.", "The resistivity times λ is 16.9 × 10⁻¹⁶ Ω m² in the ab plane and 14.2 along c, with a harmonic mean of 15.9."]}, "run_times": {"this_property": ["r²SCAN single point with band energies, 2 runs (8 atoms, 288 k-points): 14 s (bands at 60 k-points) and 17 s (bands at 153 k-points) on 4 vCPUs (AMD EPYC).", "r²SCAN single point with band energies, 3 runs (8 atoms, 288 k-points): from 12 s (bands at 320 k-points) to 15 s (bands at 338 k-points) on 16 vCPUs, summing to 41 s.", "BoltzTraP2, band interpolation and Boltzmann transport, 3 runs (8 atoms, 5 bands): from 9 s (338 irreducible k-points) to 10 s (153 irreducible k-points) on 4 vCPUs (AMD EPYC), summing to 29 s.", "Together these used 15 vCPU-minutes."]}}